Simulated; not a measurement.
{"formula": "BaPdAl4", "space_group": "Pmma", "property": "optical response and colour of a metal", "method": {"name": "r²SCAN", "program": "dft", "known_error": "In our tests on 21 metals, its reflectance near 633 nm missed the measured one by 4 percentage points in the median, but by 19 to 28 in copper, TiN and AuAl₂, and in an earlier test by 38 in VN."}, "notes": ["The spectrum is that of independent particles, without local fields or spin–orbit coupling. The free electrons' damping isn't calculated, but taken as 0.1 eV. The transitions between bands are smeared by 0.1 eV, and their lifetimes, which would smooth peaks and dips, are left out.", "A reflectance is a flat surface's at normal incidence, and the colour is that of its mirror reflection in daylight. They and ε are means over polarisations. The film is free-standing and has that mean ε, and the sunlight is AM1.5G. The sphere is far smaller than the wavelength, and a value for a range is a mean over photon energy. The dip is the lowest clear local minimum from 390 to 750 nm, and its place is only rough.", "The lowest plasmon is taken as the first energy at which ε₁ rises through zero with an ε₂ under 2, or under 5 if that zero is sharp. The strongest peak of energy loss can lie far higher. Over 8 eV ε₁ often grazes zero, so the plasmon can be many eV wide, and another zero could have counted. Its energy hasn't been tested against measurement."], "values": {"unscreened_plasma_energy_of_free_electrons_eV": 3.37, "least_unscreened_plasma_energy_over_polarisations_eV": 2.93, "polarisation_of_plasmon_and_onset": "along c", "lowest_plasmon_eV": 12.19, "interband_onset_eV": null, "reflectance_percent": {"450 nm": 59, "550 nm": 53, "633 nm": 53, "650 nm": 53}, "permittivity_at_633_nm": {"ε1": 1.2, "ε2": 21}, "dip_in_reflectance": {"wavelength_nm": 630, "reflectance_percent": 53}, "interband_ε2": {"0.5 eV": 40, "0.75 eV": 38, "1 eV": 29, "1.25 eV": 29, "1.5 eV": 31, "2 eV": 21, "3 eV": 17, "5 eV": 5.1}, "colour_CIELAB": {"L*": 78, "a*": 1, "b*": -4, "C*": 5}, "sunlight_absorbed_by_an_opaque_piece_percent": 42, "daylight_through_a_10_nm_film_percent": 21, "width_of_hyperbolic_range_eV": 0.0, "absorption_of_a_small_sphere_in_water_um2_per_um3": {"400 to 700 nm": 12, "700 to 1350 nm": 5.0}, "mean_interband_ε2_from_800_to_2500_nm": 32}, "structure": {"cell": {"a": 7.872, "b": 4.168, "c": 8.038}, "sites": [["Ba", "2e", 0.25, 0, 0.4093], ["Pd", "2e", 0.25, 0, 0.8321], ["Al", "2a", 0, 0, 0], ["Al", "2f", 0.25, 0.5, 0.0592], ["Al", "4j", 0.0641, 0.5, 0.7572]], "relaxed_in": "r²SCAN", "starting_structure": "a calculated one from the Alexandria database"}, "ground_state": {"method": "r²SCAN", "program": "dft", "energy_above_hull_meV_per_atom": 32, "magnetic_order": "none"}, "notes_on_the_results": {"notes": ["The free electrons' plasma energy is 3.37 eV (2.9 along a, 3.4 along b and 3.7 along c). The plasmon is given for light polarised along c, where the crystal conducts best. That polarisation's ε₁ first rises through zero at 1.73 eV, but with an ε₂ of 15 that is too damped to count as a plasmon. The lowest zero that is sharp, or has little loss, is the plasmon at 12.19 eV.", "For light polarised along c, the ε₂ of the transitions between bands is already over 1 at 0.3 eV, the lowest energy that is looked at, so no onset is given. A clear window, in which it stays under 1 just above the plasmon, is looked for only where the plasmon lies under 5 eV.", "At 633 nm, by axis, ε is −4.1 + 27i along a, 3.2 + 21i along b and 4.6 + 15i along c. Depending on the polarisation, it reflects 61% along a, 53% along b and 44% along c, a contrast of 17 points.", "The absorption of a small sphere of it in water has no strong, clear peak between 0.5 and 5 eV, but rises to 103 μm² per μm³ by 5 eV. The sphere's plasmon needs ε₁ near −3.5 and a small ε₂.", "From 0.37 eV to 2.68 eV, ε₁ is negative for one polarisation and positive for another. But to count as hyperbolic it has to be larger in size than ε₂ in both, and no such range is 0.05 eV wide. Within that stretch it comes nearest at 0.62 eV, where ε is 13 + 46i along a, 4.3 + 37i along b and −13 + 45i along c."]}, "run_times": {"this_property": ["r²SCAN single point with independent-particle optics (12 atoms, 224 k-points, 112-point k-mesh for the optics, 137 bands, k·p interpolation between the k-points): 1.7 min on 4 vCPUs (AMD EPYC)."]}}